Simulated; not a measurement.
{"formula": "Ba2YFeO6", "space_group": "Fm-3m", "property": "refractive index and optical absorption", "method": {"name": "r²SCAN+U by independent particles, moved to HSE06's gap, without excitons, local fields, phonons or spin–orbit coupling", "program": "dft", "known_error": "We have no test on magnets, and in our tests on 54 other crystals with direct gaps over 1.2 eV, it missed the refractive index measured below the gap by 3% on average."}, "notes": ["The onsets share the error of HSE06's gap. In our tests on 44 magnetic insulators of 3d metals, HSE06 missed the measured gap, mostly an edge of absorption, by 0.7 eV on average, and was usually too wide.", "The remaining notes are on the crystal's structure and ground state.", "In our tests on oxides, the gap in r²SCAN with a U missed measured ones by 0.5 eV on average, and was about as often too wide as too narrow.", "r²SCAN+U can choose the wrong magnetic order, or give one to a crystal that really has none."], "caution": "Some of these results are doubtful; see the notes after them.", "structure": {"cell": {"a": 8.201}, "sites": [["Ba", "8c", 0.25, 0.25, 0.25], ["Y", "4a", 0, 0, 0], ["Fe", "4b", 0.5, 0.5, 0.5], ["O", "24e", 0.2708, 0, 0]], "relaxed_in": "r²SCAN+U (U = 2.5 eV on Fe)", "starting_structure": "a calculated one from the Alexandria database"}, "values": {"refractive_index_at_long_wavelengths": 2.44, "electronic_permittivity": 5.96, "refractive_index_at_589_nm": 2.8, "abbe_number": null, "onset_of_direct_absorption_at_1_per_μm_eV": 2.34, "onset_above_band_gap_eV": 0.36, "onset_of_direct_absorption_at_10_per_μm_eV": 2.49, "direct_absorption_at_589_nm_per_μm": 0.06, "efficiency_of_an_ideal_solar_cell_0.5_μm_thick_by_direct_absorption_percent": 13.9}, "ground_state": {"method": "r²SCAN+U", "program": "dft", "energy_above_hull_meV_per_atom": 13, "magnetic_order": "antiferromagnetic"}, "notes_on_the_results": {"notes": ["Every transition is moved up by 1.04 eV, which makes the least direct gap 1.99 eV, as in HSE06. That is also its band gap.", "The transition across r²SCAN+U's least direct gap is forbidden or nearly so: its Kane energy 2|p|²/m is under 0.01 eV. The first transition at that point whose mean Kane energy is 1 eV or more lies 0.38 eV higher.", "Direct absorption that is under 1 per μm, but can still matter in a thick piece, begins at the least direct gap of 1.99 eV.", "The polarisations' onsets lie close together: their spread, from where one reaches 1 per μm to where all do, is 0.02 eV.", "Up to 9 eV, the mean ε₂, smoothed, has peaks of 5.1 at 2.8 eV, 5.6 at 4.1 eV, 6.2 at 4.9 eV and 3.1 at 6.9 eV.", "Light of 589 nm lies above the direct gap, so the index there is the real part of a complex one, which we haven't tested and which can change fast with the wavelength. The mean index rises by 0.5521 from 656 to 486 nm, for an Abbe number of 3.3, which doesn't count, since the crystal absorbs at or near those wavelengths.", "Sunlight (AM1.5G) offers 14.9 mA/cm² above the band gap of 1.99 eV, of which a film 500 nm thick on a mirror, with no reflection at its front, absorbs 9.0. With only the radiative loss of a perfect absorber with that gap, a film's efficiency would be 13.9%. That is as uncertain as the absorption near the edge.", "The shift exceeds the gap that it corrects, so the strength of the absorption near the edge is uncertain. Where that absorption is strong, the index is uncertain too, even at long wavelengths. In a magnet one shift for all transitions is crude, and those within an ion's own shell, which colour many such crystals, are missing. Its magnetic order, with its orbitals, has less symmetry than the given structure, and so adds to any difference between polarisations. Domains, or warmth, would average that part out.", "The order of its spins splits polarisations that the given structure makes alike, so the spread of the onsets is unsure, and the birefringence may owe something to that order.", "The remaining notes are on the crystal's structure and ground state.", "In rougher runs, whose k-points may differ, another magnetic order has nearly the lowest one's energy, and a gap in r²SCAN+U that is about 0.5 eV wider."]}, "run_times": {"this_property": ["HSE06 single point with band energies (20 atoms, 32 k-points, bands at 3 k-points, spin-polarised): 54 s on 16 vCPUs (AMD EPYC).", "r²SCAN+U single point with independent-particle optics, 2 runs (20 atoms, 216 k-points, spin-polarised): 38 s (1 k-point for the optics, 66 empty bands) and 12 min (100 empty bands) on 16 vCPUs (AMD EPYC).", "Together these used 3.7 vCPU-hours."]}}